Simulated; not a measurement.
{"fragment": "MoF6", "formula": "MoF6", "covered_by": "O*, 12 in the cell, or 10.8 a nm²", "face": "Mo(321)", "about": "Part of a network of reactions for the thermal atomic layer deposition of Mo on itself. The slab was cut from the crystal at rev-vdW-DF2's lattice (a = 3.149 Å), and is 8.2 Å thick, with its lowest 45% of atoms held. It has narrow (110) terraces, between close-packed steps. In rev-vdW-DF2's tests of this slab with Cl, CO and an adatom, a finer k-mesh than the energies' moved an energy of adsorption by up to 0.02 eV (0.9%), a wider cell (where the site was the same) by 0.010 eV (0.5%), and more held layers by 0.007 eV (0.4%), where the percentages are of those energies' mean size.", "method": "Plane-wave PAW DFT in our DFT code. rev-vdW-DF2 made the structures and vibrations, from starts that learned potentials proposed, and r²SCAN+rVV10, optB88-vdW and RPBE are single points on those structures. optB88-vdW is close kin to rev-vdW-DF2, so their agreement shows little. RPBE has no dispersion, so it binds large fragments too weakly, to the slab and to each other. A star marks what is adsorbed. Energies are electronic, with no zero-point energy unless they say so. PET-MAD ran with D3 dispersion. The slab is Mo66, with its lowest 30 atoms held, in a cell of 1.11 nm² by 25 Å, with a dipole correction. Its k-mesh is 2×2 shifted for structures and 3×3 for energies, which are extrapolated from a Gaussian smearing of 0.2 eV. Each energy had a search for lower electronic states. rev-vdW-DF2's also tested for a magnet, and the other methods have spin only where it found one. In a bond or a structure the slab's atoms are marked (s) and the layer's (l), and z is from the slab's highest atom under the layer alone. Atoms count as bonded within 1.22 times the sum of their covalent radii plus 0.1 Å, and hollows of different stacking aren't told apart. Wavenumbers are with the slab held still, so by the reduced mass the stretch of a bond to one of its atoms is too low, by up to about half where that atom is much the lighter. The layer is held still too, so the stretch of a heavy atom's bond to one of its light atoms can be several times too low. The layer's copies are spectators, and whatever the equation names is added to them. Every structure has that same count, which stay whole on the slab but are arranged anew, and its energy is taken against the layer alone, as its own search arranged it, which needn't be the lowest way. What is added can squeeze the spectators into the rest of a small cell, which can cost more than on a wide face at this coverage. Only a metal atom that is added, bare or in a complex, may bond to spectators, and not if one of its ligands is their like. Any other bond to one counts as another species, and so as another step. Whether such a layer would form, or last at a process's temperature, isn't tested here.", "the_layer_alone_in_rev-vdW-DF2": {"copies_by_their_bonds": {"O to 3 Mo": 12}}, "known_errors": ["Against 9 binding energies of H, O and small molecules on Ru, Rh and Ir, derived from measurements, the mean absolute error was 0.33 eV (29% of the mean size) in rev-vdW-DF2, 0.49 (43%) in r²SCAN+rVV10, 0.33 (29%) in optB88-vdW and 0.29 (25%) in RPBE. In rev-vdW-DF2, all of them were too strong. RPBE's error is mostly that of NH₃ and two alkanes, which it binds too weakly or not at all. In rev-vdW-DF2, 7 differences between them of over 0.2 eV (0.61 on average) were 25% off, and 100% had the right sign. So rev-vdW-DF2 missed our pass mark (0.2 eV and 25%, with differences under 50% off and 85% right in sign). Trends between faces are barely tested. No measured case had a halogen, a precursor or a large ligand, or was on Mo or a compound.", "In all 26 whole reactions that were checked against tabulated enthalpies (of metal halides, carbonyls and RuO₄), all four methods put the way from the gaseous precursor to the film too far uphill, by a mean 1.6 to 1.9 eV a molecule (47% to 57% of the mean size). Their spread doesn't show this error, and how it's shared among the steps is unknown.", "That check is of clean faces. Among spectators only two values were checked, water's binding among O on Ru and CO's barrier to burning among O on Rh (with 0.44 of a layer, against the measured 0.5), and the mean absolute error was 0.18 eV (20% of the mean size) in rev-vdW-DF2, 0.33 (37%) in r²SCAN+rVV10, 0.18 (21%) in optB88-vdW and 0.27 (30%) in RPBE. These are too few for a pass.", "A lower arrangement may exist. A fragment that is no step's reactant has seldom had such a start.", "Of 161 random states and tops on covered faces, a search twice as long from another seed found one lower by over 0.1 eV for 29 (18%), by 1.12 eV at most, and only a higher one for 25. It found one for 1 of the 2 that had none.", "In 14 random cases with no spin in the narrower cells, VASP's r²SCAN+rVV10 gave the saddles' heights over their two ends within 0.008 eV of this program's on average (1.0% of their mean size), and 0.04 eV at worst."], "search": "The learned potential PET-MAD relaxed 56 starts, and then 32 changes to the lowest. The starts brought the free molecule down onto the layer or into a hole in it, or took its poses from the clean face, so a lower form may lie behind a barrier. Some were set aside, as it broke up (6 starts). Another learned potential relaxed the lowest again. DFT relaxed 6 of the proposed structures. The given state is from one that was taken from the path of a step.", "reaction": "MoF6(g) → MoF6*", "its_energy_eV": {"covered": {"rev-vdW-DF2": -1.62, "r²SCAN+rVV10": -2.29, "optB88-vdW": -1.92, "RPBE": -0.33, "range": "1.96 eV, 127% of their mean size (0.67 eV without RPBE)", "signs": "agree"}}, "entrance": "PET-MAD pressed the molecule through the layer onto the slab and lifted it off in several ways, and DFT relaxed only the highest point of the lowest one or two, with the height of its centre held and springs that keep its bonds from stretching far, which can raise it. A point whose layer then moved by over 0.8 Å is passed over, so the easiest way in may be lower. It lay 3.1 Å from the slab, and at -0.13 eV against the free molecule in rev-vdW-DF2. So no clear barrier over the gas was seen, but the potential may hide one further in.", "in_rev-vdW-DF2": {"bonded": "Mo to 1 Mo; F to 2 Mo (×3)", "bonds_to_the_slab_Å": {"Mo1–Mo(s)": [2.7], "F5–Mo(s)": [2.15, 2.24], "F6–Mo(s)": [2.18, 2.26], "F7–Mo(s)": [2.18, 2.19]}, "own_bonds_Å": {"Mo1–F2": 1.84, "Mo1–F3": 1.85, "Mo1–F4": 1.84, "Mo1–F5": 2.21, "Mo1–F6": 2.19, "Mo1–F7": 2.18}, "bader_charge_e": -1.37, "bader_charges_e": {"Mo1": 2.28, "F2": -0.53, "F3": -0.53, "F4": -0.53, "F5": -0.68, "F6": -0.69, "F7": -0.69}, "work_function_eV": {"the_layer_alone": 5.36, "with_it": 6.33}, "moment_of_the_cell_μB": 0.74, "wavenumbers_cm-1": "61 77 103 109 153 157 169 183 203 226 243 265 314 334 337 368 375 386 657 676 681", "to_the_nearest_spectators_Å": ["F6–O(l) 2.51", "F7–O(l) 2.80", "F7–O(l) 2.88"], "structure_Å": "Mo1 0.00 0.00 2.31; F2 0.15 -1.69 3.01; F3 0.93 0.84 3.67; F4 -1.65 0.52 2.94; F5 2.10 -0.11 1.64; F6 -1.34 -1.08 0.96; F7 0.15 2.03 1.53; Mo(s) 0.99 0.80 -0.07; Mo(s) 2.63 -1.31 -0.06; Mo(s) -1.89 0.10 -0.88; Mo(s) -0.25 -1.90 -0.74; Mo(s) -1.19 2.70 -0.06; O(l) -1.78 -3.25 -0.23; O(l) 0.26 4.21 -0.23; O(l) 2.37 2.35 -0.27"}, "notes": ["On the clean face it relaxed to MoF4* + 2 F*."], "doubts": ["Some of these results are doubtful; see the notes after them."], "notes_on_the_results": {"doubts": ["On PET-MAD 6 of 56 starts of MoF6* broke up, so it may split where it reaches the slab, as most of those starts put it in a ready hole in the layer. Its state is only the lowest that stayed whole."]}, "run_times": ["a search for a fragment's layers with the learned potential PET-MAD (92 atoms): 1,956 s on 16 vCPUs (AMD EPYC).", "anneals by molecular dynamics, and relaxations with a learned potential, and not DFT (78 atoms): 146 s on one shared H100.", "relaxations with a learned potential, and not DFT, 2 runs (78 to 85 atoms): 1 s each on one shared H100.", "rev-vdW-DF2 relaxation of a slab in our DFT code, 11 runs (78 to 85 atoms): 87 to 436 s each on 16 vCPUs (AMD EPYC, Intel Xeon).", "rev-vdW-DF2 single point on a slab in our DFT code, with a search for lower electronic states, 6 runs (78 to 85 atoms): 26 to 632 s each on 16 vCPUs (AMD EPYC).", "a search for a fragment's poses with the learned potential PET-MAD (73 atoms): 2,243 s on 16 vCPUs (Intel Xeon).", "a search for a fragment's poses among spectators with the learned potential PET-MAD (85 atoms): 1,190 s on 16 vCPUs (Intel Xeon).", "r²SCAN+rVV10 single point on a slab in our DFT code, with a search for lower electronic states, 4 runs (78 to 85 atoms): 299 to 5,324 s each on 16 vCPUs (AMD EPYC, Intel Xeon).", "optB88-vdW single point on a slab in our DFT code, with a search for lower electronic states, 4 runs (78 to 85 atoms): 60 to 432 s each on 16 vCPUs (AMD EPYC, Intel Xeon).", "RPBE single point on a slab in our DFT code, with a search for lower electronic states, 4 runs (78 to 85 atoms): 43 to 592 s each on 16 vCPUs (AMD EPYC, Intel Xeon).", "rev-vdW-DF2 force constants of an adsorbate by finite differences in our DFT code, 2 runs (85 atoms): 615 to 662 s each on 16 vCPUs (AMD EPYC).", "rev-vdW-DF2 relaxation with a molecule's height held in our DFT code, with the learned potential PET-MAD choosing the steps (85 atoms): 374 s on 16 vCPUs (AMD EPYC)."]}